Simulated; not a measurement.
{"formula": "FeNi3Al4", "space_group": "P4/mmm", "property": "optical response and colour of a metal", "method": {"name": "r²SCAN", "program": "dft", "known_error": "In our tests on 21 metals, its reflectance near 633 nm missed the measured one by 4 percentage points in the median, but by 19 to 28 in copper, TiN and AuAl₂, and in an earlier test by 38 in VN."}, "notes": ["The spectrum is that of independent particles, without local fields or spin–orbit coupling. The free electrons' damping isn't calculated, but taken as 0.1 eV. The transitions between bands are smeared by 0.1 eV, and their lifetimes, which would smooth peaks and dips, are left out.", "A reflectance is a flat surface's at normal incidence, and the colour is that of its mirror reflection in daylight. They and ε are means over polarisations. The film is free-standing and has that mean ε, and the sunlight is AM1.5G. The sphere is far smaller than the wavelength, and a value for a range is a mean over photon energy.", "These are the figures of the magnetic order that is given, and can change much with that order. The plasma energy and colour can be far off if the moments are false. Its magnetic order, with its orbitals, has less symmetry than the structure, and so adds to any difference between polarisations. Domains, or warmth, would average that part out.", "The lowest plasmon is taken as the first energy at which ε₁ rises through zero with an ε₂ under 2, or under 5 if that zero is sharp. The strongest peak of energy loss can lie far higher. Over 8 eV ε₁ often grazes zero, so the plasmon can be many eV wide, and another zero could have counted. Its energy hasn't been tested against measurement.", "The remaining notes are on the crystal's structure and ground state.", "r²SCAN puts the magnetic metals Cr, Fe and Co too low in energy beside many of their compounds, so one that has been made can seem unstable, most of all where that element is among its competing phases.", "r²SCAN can give a metal moments that are too large, or that the real one lacks, and can choose the wrong order."], "caution": "The crystal's structure or ground state is in some doubt; see the notes after the results.", "structure": {"cell": {"a": 2.849, "c": 11.797}, "sites": [["Fe", "1a", 0, 0, 0], ["Ni", "1b", 0, 0, 0.5], ["Ni", "2g", 0, 0, 0.2559], ["Al", "2h", 0.5, 0.5, 0.1333], ["Al", "2h", 0.5, 0.5, 0.3782]], "relaxed_in": "r²SCAN", "starting_structure": "a calculated one from the Alexandria database"}, "values": {"unscreened_plasma_energy_of_free_electrons_eV": 4.61, "polarisation_of_plasmon_and_onset": "none, as they are those of the mean ε", "lowest_plasmon_eV": 18.48, "interband_onset_eV": null, "reflectance_percent": {"450 nm": 42, "550 nm": 44, "633 nm": 51, "650 nm": 52}, "permittivity_at_633_nm": {"ε1": -3.1, "ε2": 12}, "interband_ε2": {"0.5 eV": 88, "0.75 eV": 41, "1 eV": 28, "1.25 eV": 18, "1.5 eV": 14, "2 eV": 11, "3 eV": 11, "5 eV": 9.0}, "plasmonic_quality_−ε1/ε2_at_633_nm": 0.27, "colour_CIELAB": {"L*": 73, "a*": 4, "b*": 4, "C*": 6}, "sunlight_absorbed_by_an_opaque_piece_percent": 40, "daylight_through_a_10_nm_film_percent": 38, "width_of_hyperbolic_range_eV": null, "absorption_of_a_small_sphere_in_water_um2_per_um3": {"400 to 700 nm": 21, "700 to 1350 nm": 6.8}, "mean_interband_ε2_from_800_to_2500_nm": 32}, "ground_state": {"method": "r²SCAN", "program": "dft", "energy_above_hull_meV_per_atom": 26, "magnetic_order": "antiferromagnetic"}, "notes_on_the_results": {"notes": ["The free electrons' plasma energy is 4.61 eV (4.7 across c and 4.4 along c). The mean ε₁ first rises through zero at 2.33 eV, but with an ε₂ of 11 that is too damped to count as a plasmon. The lowest zero that is sharp, or has little loss, is the plasmon at 18.48 eV.", "Up to 8 eV, the mean ε₂ of the transitions between bands has local peaks of 13 at 4.6 eV and 10 at 6.2 eV. It is already over 1 at 0.3 eV, the lowest energy that is looked at, so no onset is given. A clear window, in which it stays under 1 just above the plasmon, is looked for only where the plasmon lies under 5 eV.", "At 633 nm, depending on the polarisation, the reflectance runs from 46 to 54%, a contrast of 8 points.", "Between 0.5 and 5 eV, a small sphere of it in water absorbs with its most prominent peak at 3.64 eV, where its cross-section for each volume is 35 μm² per μm³ and ε is 0.66 + 8.1i for the polarisation that absorbs most. By 5 eV that cross-section has risen further, to 53. The sphere's plasmon needs ε₁ near −3.5 and a small ε₂.", "From 3.06 eV to 3.47 eV, ε₁ is negative for one polarisation and positive for another, and that is the widest of several such stretches. But to count as hyperbolic it has to be larger in size than ε₂ in both, and no such range is 0.05 eV wide. Within that stretch it comes nearest at 3.32 eV, where ε is 0.27 + 9.0i across c and −0.49 + 10i along c.", "The order of its spins splits polarisations that the structure makes alike, so its contrast between polarisations and any hyperbolic range may owe something to that order, and aren't given as values.", "The remaining notes are on the crystal's structure and ground state.", "In its magnetic order, a distortion strains the crystal by up to 1.7%, which is averaged out in the structure that is given."]}, "run_times": {"this_property": ["r²SCAN single point with independent-particle optics (16 atoms, 432 k-points, 216-point k-mesh for the optics, 187 bands, k·p interpolation between the k-points, spin-polarised): 1.8 min on 16 vCPUs (AMD EPYC)."]}}